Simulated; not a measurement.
{"formula": "PrAl2Si2", "space_group": "P-3m1", "property": "optical response and colour of a metal", "method": {"name": "r²SCAN", "program": "our DFT code", "known_error": "In our tests on 21 metals, its reflectance near 633 nm missed the measured one by 4 percentage points in the median, but by 19 to 28 in copper, TiN and AuAl₂, and in an earlier test by 38 in VN."}, "notes": ["The spectrum is that of independent particles, without local fields or spin–orbit coupling. The free electrons' damping isn't calculated, but taken as 0.1 eV. The transitions between bands are smeared by 0.1 eV, and their lifetimes, which would smooth peaks and dips, are left out.", "A reflectance is a flat surface's at normal incidence, and the colour is that of its mirror reflection in daylight. They and ε are means over polarisations. The film is free-standing and has that mean ε, and the sunlight is AM1.5G. The sphere is far smaller than the wavelength, and a value for a range is a mean over photon energy. The dip is the lowest clear local minimum from 390 to 750 nm, and its place is only rough.", "The 4f electrons of Pr are held in the core, so every transition from or to them is missing.", "The lowest plasmon is taken as the first energy at which ε₁ rises through zero with an ε₂ under 2, or under 5 if that zero is sharp. The strongest peak of energy loss can lie far higher. Over 8 eV ε₁ often grazes zero, so the plasmon can be many eV wide, and another zero could have counted. Its energy hasn't been tested against measurement.", "The remaining notes are on the crystal's structure and ground state.", "Pr is calculated as trivalent, with its 4f electrons held in the core, so their moment and levels are left out. Its PAW file is pslibrary's, regenerated with an added f projector that was set by agreement with VASP."], "values": {"unscreened_plasma_energy_of_free_electrons_eV": 4.45, "least_unscreened_plasma_energy_over_polarisations_eV": 1.9, "polarisation_of_plasmon_and_onset": "across c", "lowest_plasmon_eV": 14.79, "interband_onset_eV": 0.38, "reflectance_percent": {"450 nm": 49, "550 nm": 45, "633 nm": 43, "650 nm": 43}, "permittivity_at_633_nm": {"ε1": 8.6, "ε2": 14}, "dip_in_reflectance": {"wavelength_nm": 660, "reflectance_percent": 43}, "interband_ε2": {"0.5 eV": 4.0, "0.75 eV": 15, "1 eV": 18, "1.25 eV": 18, "1.5 eV": 17, "2 eV": 14, "3 eV": 17, "5 eV": 12}, "colour_CIELAB": {"L*": 73, "a*": 0, "b*": -4, "C*": 4}, "sunlight_absorbed_by_an_opaque_piece_percent": 49, "daylight_through_a_10_nm_film_percent": 27, "width_of_hyperbolic_range_eV": 0.52, "absorption_of_a_small_sphere_in_water_um2_per_um3": {"400 to 700 nm": 11, "700 to 1350 nm": 7.1}, "mean_interband_ε2_from_800_to_2500_nm": 16}, "structure": {"cell": {"a": 4.218, "c": 6.92}, "sites": [["Pr", "1a", 0, 0, 0], ["Al", "2d", "1/3", "2/3", 0.3627], ["Si", "2d", "1/3", "2/3", 0.7276]], "relaxed_in": "r²SCAN", "starting_structure": "a calculated one from the Materials Project"}, "ground_state": {"method": "r²SCAN", "program": "our DFT code", "energy_above_hull_meV_per_atom": 7, "magnetic_order_without_4f_moments": "none"}, "notes_on_the_results": {"notes": ["The free electrons' plasma energy is 4.45 eV (5.3 across c and 1.9 along c). The plasmon is given for light polarised across c, where the crystal conducts best. That polarisation's ε₁ first rises through zero at 1.19 eV, but with an ε₂ of 13 that is too damped to count as a plasmon. The lowest zero that is sharp, or has little loss, is the plasmon at 14.79 eV.", "Up to 8 eV, the mean ε₂ of the transitions between bands has local peaks of 20 at 1.1 eV, 20 at 2.7 eV and 19 at 3.9 eV. For light polarised across c, the ε₂ of the transitions between bands first reaches 1 at 0.38 eV. A clear window, in which it stays under 1 just above the plasmon, is looked for only where the plasmon lies under 5 eV.", "At 633 nm, depending on the polarisation, it reflects 42% across c and 45% along c, a contrast of 3 points.", "The absorption of a small sphere of it in water has no strong, clear peak between 0.5 and 5 eV, but rises to 36 μm² per μm³ by 5 eV. The sphere's plasmon needs ε₁ near −3.5 and a small ε₂.", "From 0.36 eV to 0.88 eV the crystal is hyperbolic: ε₁ is negative for one polarisation and positive for another, and in both larger in size than ε₂. The loss matters least at 0.42 eV, where ε is −122 + 38i across c and 17 + 4.9i along c. Its lower end is set by the positive ε₁, and just beyond it ε is 7.1 + 7.9i along c. Its upper end is set by the negative ε₁, and just beyond it ε is −15 + 15i across c."]}, "run_times": {"this_property": ["Our DFT code, r²SCAN single point with independent-particle optics (5 atoms, 700 k-points, 36 empty bands): 5.2 min on 4 vCPUs (AMD EPYC)."]}}